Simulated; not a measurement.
{"formula": "Ag2Zn2Ga5", "space_group": "P-1", "property": "relaxed structure and formation energy", "method": {"name": "r²SCAN", "program": "dft", "known_error": "On alloys and other crystals with few anions or none in our tests, it missed measured formation enthalpies by 0.05 eV per atom and volumes by 1.5% on average. Its competing phases and elements may have used any of our builds. Put on one zero, their energies agreed within 0.13 meV per atom in nine of ten, but about one magnetic run in fifty ended in another state."}, "notes": ["DFT took every step of the relaxation. No distortion of lower symmetry was looked for, except any that an order of spins or orbitals brings, so the crystal may be unstable against one.", "The hull is built from a list of measured and predicted phases of these elements, in the same method. Most of those were relaxed by a learned potential and then loosely by DFT, which in a few left the potential's cell as it was.", "In our tests the cohesive energies of 22 transition metals missed by 0.4 eV per atom on average, and a compound carries its elements' errors in proportion.", "The states at the Fermi level are averaged over about 0.1 eV.", "A label such as Ga1 counts that element's sites, in the structure's order.", "The formation energy is relative to fcc Ag, hcp Zn and α-Ga.", "Our list of phases has no other structure of this formula, so none was compared."], "caution": "Some of these results are doubtful; see the notes after them.", "values": {"formation_energy_eV_per_atom": 0.066, "energy_above_hull_meV_per_atom": 89, "cohesive_energy_eV_per_atom": 2.48, "band_gap_eV": 0.0, "states_at_fermi_level_per_eV_per_atom": 0.26, "unenhanced_sommerfeld_coefficient_mJ_per_K2_per_mol_of_atoms": 0.61, "density_g_per_cm3": 7.41, "volume_Å3_per_atom": 17.32, "magnetic_order": "none", "dimensions_of_bonding": 3, "is_polar": false, "nearest_neighbours_Å": {"Zn–Ga": 2.51, "Ga–Ga": 2.56, "Ag–Ga": 2.61}, "neighbours": {"Ag": "7 Ga at 2.61 to 3.01 Å, 2 Zn at 2.65 and 2.79 Å and 1 Ag at 3.00 Å", "Zn": "7 Ga at 2.51 to 3.00 Å, 2 Ag at 2.65 and 2.79 Å and 2 Zn at 3.11 and 3.12 Å", "Ga1": "4 Zn (2 at 2.61 and 2 at 2.88 Å), 4 Ga (2 at 2.64 and 2 at 2.81 Å) and 2 Ag at 3.01 Å", "Ga2": "3 Zn (1 at 2.51, 1 at 2.97 and 1 at 2.98 Å), 3 Ag (1 at 2.63, 1 at 2.68 and 1 at 2.82 Å) and 4 Ga at 2.81 to 3.09 Å", "Ga3": "5 Ga at 2.56 to 3.18 Å, 3 Ag (1 at 2.61, 1 at 2.75 and 1 at 2.89 Å) and 2 Zn at 2.99 and 3.00 Å"}, "lowest_mixture_of_other_formulas": [{"formula": "Ga", "share_of_atoms": 0.545}, {"formula": "Ag6Zn7", "space_group": "R-3m", "share_of_atoms": 0.394, "formation_energy_eV_per_atom": -0.052, "structure_is_from": "Alexandria"}, {"formula": "Ag4ZnGa", "space_group": "Pnma", "share_of_atoms": 0.061, "formation_energy_eV_per_atom": -0.036, "structure_is_from": "Alexandria"}], "energy_above_that_mixture_meV_per_atom": 89}, "structure": {"cell": {"a": 4.531, "b": 6.077, "c": 5.971, "alpha": 87.48, "beta": 71.83, "gamma": 92.04}, "sites": [["Ag", "2i", 0.3325, 0.6639, 0.6682], ["Zn", "2i", 0.4236, 0.9486, 0.27], ["Ga", "1a", 0, 0, 0], ["Ga", "2i", 0.0815, 0.2776, 0.595], ["Ga", "2i", 0.2543, 0.3731, 0.0809]], "relaxed_in": "r²SCAN", "before_relaxation": {"source": "a calculated one from the Alexandria database", "space_group": "P-1", "cell": {"a": 4.691, "b": 5.545, "c": 6.397, "alpha": 85.19, "beta": 73.3, "gamma": 86.62}, "sites": [["Ag", "2i", 0.3389, 0.6683, 0.6622], ["Zn", "2i", 0.4474, 0.8934, 0.2252], ["Ga", "1a", 0, 0, 0], ["Ga", "2i", 0.0983, 0.2248, 0.5669], ["Ga", "2i", 0.2293, 0.4273, 0.1067]]}}, "notes_on_the_results": {"notes": ["The crystal's relaxation moved far from the starting structure.", "Started from a learned potential's guess instead, DFT relaxes the crystal into another form, which isn't clearly lower.", "No lower state came from starting with parallel spins."]}, "run_times": {"relaxation_and_ground_state": ["The learned potential PET-MAD, first guess at the structure, which DFT may not use (9 atoms): 11 s on 4 vCPUs (AMD EPYC).", "r²SCAN single point, 3 runs (9 atoms): from 10 s (210 k-points, light settings) to 14 s (72 k-points, spin-polarised) on 4 vCPUs (AMD EPYC), summing to 37 s.", "r²SCAN single point, 7 runs (9 atoms): from 5 s (240 k-points, light settings) to 14 s (640 k-points) on 16 vCPUs (AMD EPYC), summing to 71 s.", "r²SCAN relaxation, 7 runs (9 atoms): from 11 s (96 k-points, 7 steps) to 79 s (640 k-points, 15 steps) on 16 vCPUs (AMD EPYC), summing to 3.9 min.", "r²SCAN single point with band energies (9 atoms, 320 k-points, bands at 738 k-points): 23 s on 16 vCPUs (AMD EPYC).", "Together these used 90 vCPU-minutes."]}}